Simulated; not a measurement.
{"what": "Modifying a surface, as before an etch: added HBr, on bare α-quartz SiO₂(0001), closed by siloxane bridges", "coverage": "2 HBr molecules in the cell, which is 1.4 per nm², or 2/7 for each (1×1) cell of the unreconstructed face", "series": "The coverage changes, through 1, 2, 4, 5, 7 and 10 in the cell.", "method": "Plane-wave PAW DFT in our DFT code, with a smooth cutoff centred on 570 eV, a Γ-centred 2×2 mesh, a dipole correction, and Gaussian smearing of 0.02 eV, extrapolated to zero. Slabs and gases were relaxed in r²SCAN+rVV10. RPBE, rev-vdW-DF2 and HSE06 are single points on the r²SCAN+rVV10 structures and lattice, and of those only rev-vdW-DF2 has dispersion. The cell keeps the untreated lattice, so a modified layer can be strained. Energies have no zero-point, thermal or spin–orbit terms, and none is a barrier. Each slab's energy had a search for lower electronic states, spin-polarised ones included (a lighter one in HSE06). Each gas is the lowest of a few shapes, in each functional's own lowest spin, which needn't be the measured ground state.", "starting_surface": "H₁₄O₇₇Si₃₅, over 143.6 Å². The slab was cut from the bulk crystal, with five planes of Si. Its lowest layers are held at the bulk's places, and their cut bonds are capped with OH. Its top was annealed with the learned potential PET-MAD-S 1.6, and r²SCAN+rVV10 then chose among several forms. Its highest filled level lies at its back.", "search": "Basin hopping with short anneals, on the learned potentials PET-MAD-XS and PET-MAD-S (1.6), which have no spin, tried 3,765 structures, with the added atoms on the surface, in its bonds and beneath it. From the lowest, 200 more were tried on another learned potential. The lowest structures at a neighbouring coverage (after a further search) and with other added elements were also tried here, first on a learned potential. The surface's own atoms could move, but none was added or lost. A structure didn't count if a molecule had come off (but for a hydride that hydrogen bonds hold), if two like added atoms had bonded, if one lay among the held atoms, or if it stood over 6 Å above the starting top. DFT calculated 17 of them and relaxed 11, with PET-MAD-S choosing the optimiser's steps. The lowest in this cell needn't be the real surface's form, nor one that it can reach.", "known_errors": "This surface's values haven't been checked against measurements. On elemental metals, r²SCAN+rVV10 overbound 14 measured adatoms by a mean 12% of their bonds (0.41 eV), and RPBE erred by 5%. Against nine measured enthalpies of reactions among main-group gases, the bare electronic energies were off by a mean 2% (0.16 eV) in r²SCAN+rVV10, 8% in RPBE, 5% in rev-vdW-DF2 and 2% in HSE06. Against four of tungsten's fluorides, which also lack spin–orbit coupling, r²SCAN+rVV10 overbound by a mean 7% (0.9 eV). Removal energies haven't been checked against measurements, and aren't etch rates. They can jump by several eV between coverages, with how well the hole heals. Of about 1,600 whose remaining atoms another calculation also reached, a fifth were over 10% lower with the rest in its lowest known form. RPBE's removal energies can be far below the others'. In one test each on Si, TiN and HfO₂, relaxing the slabs in RPBE at its own volume raised them by 1, 5 and 19% (up to 0.65 eV), which closed under a fifth of that difference. A second search, twice as hard and from another seed, ended over 0.05 eV a cell above or below the first in 3 of 78 plain overlayers, and in 33 of 76 rebuilt layers. Those 33 differed by a median 3% of the mean reaction energy (0.04 eV), and four by over 10%. On the same structures and one k-point, VASP differed from our DFT code by a mean 0.7% in both 173 reaction energies (0.01 eV) and 100 removal energies (0.03 eV). Lower structures can still have been missed. A rebuilt layer's shift of levels depends on the structure that its search ended in, which all the methods share. In 76 such layers a second search moved it by a mean 22% (0.24 eV) in r²SCAN+rVV10, and by up to 2 eV, with a change of sign. It moved 78 plain overlayers' shifts by a mean 4%, and seven of those by 0.05 to 0.5 eV.", "lowest_structure_in_r²SCAN+rVV10": "Back bonds broken in the cell: 2. Added atoms that lie beneath a neighbour, other than H on N, O or a halogen: 0. Atoms other than H, N, O, S and halogens that lie over 1.2 Å from the starting places that they best match: 2 Si (up to 1.4 Å). Still whole: 0 of the 2 HBr.", "reaction_energies_eV (negative is downhill)": [{"reaction": "HBr(g) → HBr(surface, split or whole)", "mean_from_the_starting_surface": {"r²SCAN+rVV10": -0.76, "RPBE": -0.59, "rev-vdW-DF2": -0.76, "HSE06": -0.62}, "methods_on_its_sign": "they agree", "mean_from_1_to_2_in_the_cell": {"r²SCAN+rVV10": -0.76, "RPBE": -0.57, "rev-vdW-DF2": -0.75, "HSE06": -0.61}}], "taking_off_an_atom": {"about": "The energy to take one atom of the surface into the gas, alone or with ligands from within 5 Å. PET-MAD-S ranked up to 12 unlike atoms that have enough within that reach, mostly with only their own and the nearest others, and DFT relaxed what the easiest of those left behind. That had no further search, so each value is an upper bound on its reaction's energy in this cell. A lone atom was taken from a modified site. Bonds and moves are net changes, since a like atom can drop into the hole. Only these products were tried.", "from_this_surface": [{"leaves_as": "H₂O(g)", "its_unpaired_electrons_in_r²SCAN+rVV10": 0, "energy_eV": {"r²SCAN+rVV10": 5.19, "RPBE": 5.14, "rev-vdW-DF2": 4.98, "HSE06": 5.17}, "methods_on_the_sign": "they agree", "bonds_cut": {"Si–O": 2, "O–H": 2}, "net_bonds_gained_by_the_rest": {"Si–O": 2, "Si–Br": 1}, "its_ligands": "It had none of its 2 ligands, and took 2 from other atoms.", "atoms_tried": 2, "largest_move_of_the_rest_Å": 3.45, "with_the_rest_in_its_lowest_known_form": {"about": "Another calculation reached a lower structure of the remaining atoms, as the surface with O replaced by 2 Br (1 in the cell). Getting there from this one may take several hops, which weren't calculated.", "energy_eV": {"r²SCAN+rVV10": 1.75, "RPBE": 0.7, "rev-vdW-DF2": 1.49, "HSE06": 1.32}}}]}, "the_modified_layer": {"about": "All in r²SCAN+rVV10, as means over each group. For the surface's own atoms, two numbers are the values before and after the modification. Bonds are judged by distance. A back bond joins two of the starting surface's atoms, other than H and terminal groups, and counts as broken once it's 25% longer or another atom has gone into it. ICOHP (more negative for a stronger covalent bond, and not a bond energy) and the bond order ICOBI come from our DFT code's own, still provisional projection, and compare only between bonds of the same elements. Bader's charges are left out where their basins are in doubt. Löwdin's depend on the projection, and show only trends.", "added_atoms": [{"atoms": "2 Br, bonded to 1 Si", "height_over_those_Å": 2.1, "Bader_charge_e": -0.72, "Löwdin_charge_e": -0.16, "Br–Si": {"length_Å": 2.175, "ICOHP_eV": -7.65, "ICOBI": 0.97}}, {"atoms": "2 H, bonded to 1 O", "height_over_those_Å": 0.32, "Bader_charge_e": 0.64, "Löwdin_charge_e": 0.39, "H–O": {"length_Å": 0.972, "ICOHP_eV": -9.62, "ICOBI": 0.72}}], "lowest_and_highest_added_atom_over_the_starting_top_Å": [-2.64, 2.86], "mean_distance_to_the_nearest_like_added_atom_Å": {"H": 4.81, "Br": 4.71}, "the_surface's_atoms": [{"atoms": "2 O, bonded to 1 H of the added atoms", "rise_Å": -0.69, "Bader_charge_e": [-1.68, -1.49], "change_of_Löwdin_charge_e": 0.05, "back_bonds_an_atom": {"before": 2.0, "kept": 1.0, "broken": 1.0}, "kept_back_bonds": {"to": "Si", "length_Å": [1.623, 1.601], "ICOHP_eV": [-8.95, -9.45], "ICOBI": [0.75, 0.817]}}, {"atoms": "2 Si, bonded to 1 Br of the added atoms", "rise_Å": 1.38, "Bader_charge_e": [3.35, 3.25], "change_of_Löwdin_charge_e": -0.2, "back_bonds_an_atom": {"before": 4.0, "kept": 3.0, "broken": 1.0}, "kept_back_bonds": {"to": "O", "length_Å": [1.607, 1.611], "ICOHP_eV": [-9.12, -8.75], "ICOBI": [0.758, 0.746]}}], "broken_back_bonds_in_the_cell": 2}, "levels_eV": {"about": "The edges are the highest filled and lowest empty levels on the mesh, from the vacuum over the top face. The whole slab's are often states of its untreated back, so the upper half's take only levels with a third or more of their weight above about the starting slab's middle, and can jump by 1 eV or more as a level crosses that share. They are a thin slab's, which may be surface states, and aren't the bulk's ionisation energy or electron affinity.", "edges": {"r²SCAN+rVV10": {"before": {"whole_slab": [-8.75, -2.26], "upper_half": [-8.84, -1.56]}, "after": {"whole_slab": [-8.07, -2.02], "upper_half": [-8.07, -2.03]}}, "HSE06": {"before": {"whole_slab": [-9.69, -1.99], "upper_half": [-9.74, -1.36]}, "after": {"whole_slab": [-8.66, -1.74], "upper_half": [-8.66, -1.74]}}}, "rise_of_the_vacuum_level_over_the_held_atoms'_potential": {"r²SCAN+rVV10": -0.27, "RPBE": -0.26, "rev-vdW-DF2": -0.3, "HSE06": -0.29}}, "other_structures": {"others_that_r²SCAN+rVV10_relaxed_to_within_0.01_to_0.2_eV_a_cell": 3}, "structure": {"about": "Relaxed in r²SCAN+rVV10, in Cartesian Å, and without its 42 deepest atoms.", "cell": [[12.878, 0.0, 0.0], [-6.439, 11.153, 0.0], [0.0, 0.0, 27.0]], "added": ["Br -0.95 5.73 12.79", "Br -1.85 10.36 12.76", "H -1.33 7.03 7.30", "H 4.16 0.59 7.29"], "others": ["Si -0.60 6.10 10.68", "Si -1.49 10.85 10.67", "O 6.31 0.55 10.50", "O 0.78 6.92 10.47", "O 3.72 0.54 10.07", "O -1.82 6.94 10.05", "O -3.82 8.60 9.95", "O 1.70 2.17 9.94", "O 9.92 3.74 9.94", "O 4.35 10.09 9.90", "O 5.32 5.41 9.88", "O 6.43 8.49 9.86", "O -0.92 2.15 9.86", "O -0.48 4.73 9.84", "O 7.32 3.70 9.82", "O -1.33 9.50 9.78", "O 2.67 5.25 9.77", "O 1.71 10.02 9.76", "O -6.04 11.06 9.73", "O 7.83 6.28 9.71", "O 8.63 1.44 9.67", "O 4.17 3.10 9.64", "O 3.10 7.82 9.59", "Si 7.51 0.30 9.45", "Si 1.99 6.67 9.43", "Si -2.33 8.31 9.40", "Si 3.18 1.87 9.38", "Si -1.47 3.57 9.33", "Si 5.83 9.88 9.32", "Si 7.78 7.84 9.31", "Si 0.40 1.45 9.30", "Si 6.79 5.12 9.29", "Si 8.65 2.99 9.26", "Si 4.05 4.66 9.22", "Si 3.07 9.38 9.20", "O 7.01 0.35 7.93", "O 1.50 6.68 7.90", "O -2.45 8.10 7.78", "O 3.04 1.66 7.76", "O -1.55 3.48 7.72", "O 5.75 9.80 7.70", "O 7.87 8.00 7.68", "O 6.69 5.04 7.68", "O 0.48 1.60 7.67", "O 8.77 3.15 7.64", "O 4.12 4.82 7.59", "O 3.18 9.59 7.58", "O -1.82 10.94 6.99", "O -0.91 6.22 6.97", "Si -3.70 7.85 6.74", "Si 10.11 3.08 6.73", "Si 1.78 1.46 6.72", "Si 4.54 9.44 6.69", "Si 5.47 4.67 6.69", "Si -0.26 11.02 6.64", "Si 0.65 6.24 6.61", "O 0.07 9.51 6.17", "O 10.18 1.57 6.15", "O 0.96 4.74 6.14", "O 4.61 7.93 6.14", "O 5.51 3.15 6.13", "O 9.18 6.37 6.11", "O -4.66 11.14 6.09", "O -3.56 8.87 5.51", "O 1.97 2.49 5.51", "O 10.19 4.06 5.46", "O 6.59 0.88 5.44", "O 4.69 10.43 5.43", "O 5.62 5.65 5.43", "O 1.09 7.25 5.41", "Si -3.97 10.30 4.89", "Si 1.54 3.93 4.89", "Si 0.63 8.71 4.89", "Si 6.14 2.33 4.89", "Si 5.22 7.11 4.89", "Si 10.74 0.74 4.89", "Si -3.05 5.52 4.89", "O -2.71 11.10 4.29", "O 2.81 4.72 4.29", "O 1.89 9.50 4.29", "O 7.41 3.13 4.29", "O 6.49 7.91 4.29", "O -0.87 1.54 4.29", "O -1.79 6.32 4.29"]}, "run_times": ["r²SCAN+rVV10 relaxation of the starting surface in our DFT code, with other functionals' single points (126 atoms): 661 s on 16 vCPUs (AMD EPYC).", "r²SCAN+rVV10 relaxations of a gas in our DFT code, with other functionals' single points, 2 runs (2 to 3 atoms): 320 to 800 s each on 8 vCPUs (AMD EPYC).", "relaxations with the treatment undone, on the learned potential PET-MAD-S (1.6): 37 s on 16 vCPUs (AMD EPYC 9755).", "HSE06 single points in our DFT code, from r²SCAN+rVV10's states, 2 runs (126 to 130 atoms): 1,270 to 2,586 s each on 32 vCPUs (Intel Xeon).", "basin hopping on the learned potentials PET-MAD-XS and PET-MAD-S (1.6), 4 runs (130 atoms): 1,212 to 1,516 s each on 16 vCPUs (AMD EPYC, Intel Xeon).", "random changes to structures, with no calculation: 9 s on 4 vCPUs (AMD EPYC).", "relaxations with a learned potential, and not DFT, 3 runs (130 atoms): 1 to 35 s each on one shared H100.", "r²SCAN+rVV10 relaxations of a coverage's candidates in our DFT code, with other functionals' single points (130 atoms): 3,352 s on 16 vCPUs (AMD EPYC 9755).", "r²SCAN+rVV10 relaxations of the surfaces that products leave behind, in our DFT code, with other functionals' single points (127 atoms): 1,074 s on 16 vCPUs (Intel Xeon)."]}